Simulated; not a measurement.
{"formula": "ScHf3C4", "space_group": "P2/c", "property": "optical response and colour of a metal", "method": {"name": "r²SCAN", "program": "dft", "known_error": "In our tests on 21 metals, its reflectance near 633 nm missed the measured one by 4 percentage points in the median, but by 19 to 28 in copper, TiN and AuAl₂, and in an earlier test by 38 in VN."}, "notes": ["The spectrum is that of independent particles, without local fields or spin–orbit coupling. The free electrons' damping isn't calculated, but taken as 0.1 eV. The transitions between bands are smeared by 0.1 eV, and their lifetimes, which would smooth peaks and dips, are left out.", "A reflectance is a flat surface's at normal incidence, and the colour is that of its mirror reflection in daylight. They and ε are means over polarisations. The film is free-standing and has that mean ε, and the sunlight is AM1.5G. The sphere is far smaller than the wavelength, and a value for a range is a mean over photon energy.", "The lowest plasmon is taken as the first energy at which ε₁ rises through zero with an ε₂ under 2, or under 5 if that zero is sharp. The strongest peak of energy loss can lie far higher. Over 8 eV ε₁ often grazes zero, so the plasmon can be many eV wide, and another zero could have counted. Its energy hasn't been tested against measurement."], "values": {"unscreened_plasma_energy_of_free_electrons_eV": 4.96, "least_unscreened_plasma_energy_over_polarisations_eV": 4.86, "polarisation_of_plasmon_and_onset": "none, as they are those of the mean ε", "lowest_plasmon_eV": 15.87, "interband_onset_eV": null, "reflectance_percent": {"450 nm": 38, "550 nm": 45, "633 nm": 50, "650 nm": 51}, "permittivity_at_633_nm": {"ε1": -2.7, "ε2": 12}, "interband_ε2": {"0.5 eV": 46, "0.75 eV": 23, "1 eV": 24, "1.25 eV": 19, "1.5 eV": 15, "2 eV": 11, "3 eV": 8.0, "5 eV": 6.6}, "plasmonic_quality_−ε1/ε2_at_633_nm": 0.23, "colour_CIELAB": {"L*": 73, "a*": 2, "b*": 8, "C*": 8}, "sunlight_absorbed_by_an_opaque_piece_percent": 44, "daylight_through_a_10_nm_film_percent": 39, "width_of_hyperbolic_range_eV": 0.0, "absorption_of_a_small_sphere_in_water_um2_per_um3": {"400 to 700 nm": 24, "700 to 1350 nm": 7.7}, "mean_interband_ε2_from_800_to_2500_nm": 24}, "structure": {"cell": {"a": 5.69, "b": 6.569, "c": 5.69, "beta": 109.51}, "sites": [["Sc", "2e", 0, 0.1241, 0.25], ["Hf", "2e", 0, 0.6261, 0.25], ["Hf", "2f", 0.5, 0.3738, 0.25], ["Hf", "2f", 0.5, 0.8762, 0.25], ["C", "4g", 0.2511, 0.3776, 0.5029], ["C", "4g", 0.2558, 0.1282, 0.9989]], "relaxed_in": "r²SCAN", "starting_structure": "a calculated one from the Alexandria database"}, "ground_state": {"method": "r²SCAN", "program": "dft", "energy_above_hull_meV_per_atom": 43, "magnetic_order": "none"}, "notes_on_the_results": {"notes": ["The free electrons' plasma energy is 4.96 eV (5.0 at 37° from c, 5.0 at 18° from a and 4.9 along b). The mean ε₁ first rises through zero at 2.57 eV, but with an ε₂ of 9.0 that is too damped to count as a plasmon. The lowest zero that is sharp, or has little loss, is the plasmon at 15.87 eV.", "The mean ε₂ of the transitions between bands is already over 1 at 0.3 eV, the lowest energy that is looked at, so no onset is given. A clear window, in which it stays under 1 just above the plasmon, is looked for only where the plasmon lies under 5 eV.", "The absorption of a small sphere of it in water has no strong, clear peak between 0.5 and 5 eV. The sphere's plasmon needs ε₁ near −3.5 and a small ε₂.", "From 7.67 eV to 8 eV, the highest that is looked at, ε₁ is negative for one polarisation and positive for another, and that is the widest of several such stretches. But to count as hyperbolic it has to be larger in size than ε₂ in both, and no such range is 0.05 eV wide. Within that stretch it comes nearest at 7.88 eV, where ε is −0.45 + 5.8i at 48° from a and 0.20 + 6.2i at 29° from c."]}, "run_times": {"this_property": ["r²SCAN single point with independent-particle optics (16 atoms, 300 k-points, 150-point k-mesh for the optics, 210 bands, k·p interpolation between the k-points): 73 s on 16 vCPUs (AMD EPYC)."]}}